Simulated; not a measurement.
{"formula": "V4AuGaC2", "space_group": "P-6m2", "property": "Mössbauer parameters", "of": {"nucleus": "197Au"}, "method": {"name": "r²SCAN", "program": "dft", "known_error": "Those of linear gold(I) were 11 to 38% too small, and those of square-planar gold(III) up to 1.9 mm/s off, most of all where the measured one is near zero."}, "notes": ["Spin–orbit coupling is left out, which can move the gradients at and beside Au. In our tests it moved some heavy elements' by next to nothing, and Bi's in Bi₂Se₃ by over half.", "The line was fitted to shifts from −1.47 to +2.45 mm/s, so one outside that range may be further off."], "values": {"sites": {"Au": {"isomer_shift_mm_per_s": null, "quadrupole_splitting_mm_per_s": -2.08, "Vzz_1e21_V_per_m2": -19.6, "asymmetry": 0, "Vzz_axis": "along c"}}}, "structure": {"cell": {"a": 2.928, "c": 13.006}, "sites": [["V", "2g", 0, 0, 0.3385], ["V", "2h", "1/3", "2/3", 0.1724], ["Au", "1a", 0, 0, 0], ["Ga", "1d", "1/3", "2/3", 0.5], ["C", "2i", "2/3", "1/3", 0.2542]], "relaxed_in": "r²SCAN", "starting_structure": "a calculated one from the Open Quantum Materials Database"}, "ground_state": {"method": "r²SCAN", "program": "dft", "energy_above_hull_meV_per_atom": 1, "magnetic_order": "none"}, "notes_on_the_results": {"notes": ["The parameters are for atoms at rest. Velocities are for the γ ray of 77.3 keV. The splitting has the sign of eQVzz, for the ground level's tabulated quadrupole moment Q of +547 mb (Stone, IAEA, INDC(NDS)-0833, 2021).", "At Au the isomer shift comes out as +2.75 mm/s.", "By Löwdin's projections in the DFT code, Au's d orbitals hold 9.60 electrons, and dxy + dx²−y² − (dxz + dyz)/2 − dz² is +0.07, with z along the axis of Vzz. These counts move charge from anions to cations, so they compare only between sites with like neighbours, and to about 0.03 electron. A positive imbalance makes Vzz more positive, but uneven p orbitals, which aren't counted, often outweigh it.", "The isomer shift is against a source in Pt, from the density at the nucleus by a straight line that is fitted to the measured shifts of 12 sites. It misses those by nearly a fifth of their range, so the shift isn't given as a value."]}, "run_times": {"this_property": ["r²SCAN single point with electric field gradients (8 atoms, 5,488 k-points): 1.7 min on 4 vCPUs (Intel Xeon).", "r²SCAN single point with electric field gradients on a coarser k-mesh as a check (8 atoms, 2,420 k-points): 22 s on 4 vCPUs (Intel Xeon).", "r²SCAN single point (8 atoms, 1,156 k-points): 26 s on 4 vCPUs (AMD EPYC).", "Together these used 9.9 vCPU-minutes."]}}